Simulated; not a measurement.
{"step": "CH3I* → CH3* + I*", "face": "ε-TaN(10-11)", "about": "Part of a network of reactions for the thermal atomic layer deposition of TaN on itself. The slab was cut from the crystal at rev-vdW-DF2's lattice (a = 5.210, c = 2.913 Å), and is 9.2 Å thick, with its lowest 58% of atoms held and N outermost. In rev-vdW-DF2 it had the lowest surface energy of 12 endings with the film's own formula, of 4 low-index faces that aren't polar, each in its smallest cell. In rev-vdW-DF2's tests of this slab with Cl, CO and an adatom, a finer k-mesh than the energies' moved an energy of adsorption by up to 0.02 eV (0.7%), a wider cell (where the site was the same) by 0.006 eV (0.3%), and more held layers by 0.03 eV (1.1%), where the percentages are of those energies' mean size. Vibrations are taken on a rigid slab, so by the reduced mass the stretch of a bond to one of its N, other than H's, can be a quarter or more too low. The film is taken to be this form of the crystal, though it may grow in another, or be amorphous.", "method": "Plane-wave PAW DFT in our DFT code. rev-vdW-DF2 made the structures and vibrations, from starts that learned potentials proposed, and r²SCAN+rVV10, optB88-vdW and RPBE are single points on those structures. optB88-vdW is close kin to rev-vdW-DF2, so their agreement shows little, and RPBE has no dispersion, so it binds large fragments too weakly. A star marks what is adsorbed. Each fragment is alone in its cell on a clean face, where a film that grows is crowded and rough. Energies are electronic, with no zero-point energy unless they say so. The slab is Ta48N48, with its lowest 56 atoms held, in a cell of 1.12 nm² by 27.5 Å, with a dipole correction. Its k-mesh is 2×2 shifted for structures and 3×3 shifted for energies, which are extrapolated from a Gaussian smearing of 0.2 eV. Each energy had a search for lower electronic states. rev-vdW-DF2's also tested for a magnet, and the other methods have spin only where it found one. Wavenumbers are with the slab held still, so by the reduced mass the stretch of a bond to one of its atoms is too low, by up to about half where that atom is much the lighter. Reactants and products are each at their lowest found, and apart, from runs that aren't among those timed here. Free molecules and solids were relaxed in rev-vdW-DF2 too, in cells and meshes of their own, and each method has one cutoff for them and the slab. Atoms count as bonded within 1.22 times the sum of their covalent radii plus 0.1 Å, and hollows of different stacking aren't told apart.", "search": "The learned potential PET-MAD began 18 scans and 40 guesses with the bonds half made, and refined the lowest, which it also tried at 24 other places. Another learned potential climbed from 32 copies of the lowest tops. DFT tried 4 of the lowest paths, and a lower one may exist. Moves between sites and conformers are taken to be faster than the step. One calculator jumped between all these structures, which is the likely cause of any warning on its trajectory's energy.", "known_errors": ["Against 15 barriers of small molecules on Ru, Rh, Ir and NiAl, derived from measurements (three are those of functionals that match molecular beams, one of them RPBE), the mean absolute error was 0.41 eV (46% of the mean size) in rev-vdW-DF2, 0.50 (55%) in r²SCAN+rVV10, 0.35 (39%) in optB88-vdW and 0.16 (18%) in RPBE. On average rev-vdW-DF2 put the 7 from the gas 0.56 eV (77%) too low, the 5 splittings on the surface 0.29 eV (31%) too low and the 3 recombinations 0.28 eV (22%) too high. In rev-vdW-DF2, 29 differences between them of over 0.2 eV (0.87 on average) were 58% off, and 86% had the right sign. So rev-vdW-DF2 missed our pass mark (0.2 eV and 25%, with differences under 50% off and 85% right in sign). RPBE met it. Trends between faces are barely tested. No measured case had a halogen, a precursor or a large ligand, or was on Mo or a silicide.", "A random 162 steps were searched again on PET-MAD alone, about three times as hard and from another seed. In rev-vdW-DF2 its top was over 0.1 eV lower (about 14% of a typical barrier) in 24, and that much higher in 11. Only 10 of the lower ones were converged saddles that lead to the products, and those were at most 0.5 eV lower.", "As a test of the program alone, VASP made r²SCAN+rVV10 single points on the same structures for 1099 steps of smaller fragments without spin. Its barriers differed from our DFT code's by a mean 0.004 eV (0.6% of their mean size), and by at most 0.03."], "outcome": "The top is a saddle that was converged on DFT's forces, with a negative curvature along its mode. DFT relaxations from its two sides gave the structures before and after it. Those could stop at 0.05 eV/Å, so either may be a shelf and no true minimum.", "top_above_the_reactants_eV": {"rev-vdW-DF2": 0.47, "r²SCAN+rVV10": 0.48, "optB88-vdW": 0.44, "RPBE": 0.59, "range": "0.15 eV, 30% of their mean size (0.04 eV without RPBE)"}, "top_above_the_free_molecule_eV": {"rev-vdW-DF2": -1.03, "r²SCAN+rVV10": -1.16, "optB88-vdW": -1.1, "RPBE": -0.19, "range": "0.97 eV, 111% of their mean size (0.13 eV without RPBE)", "signs": "agree"}, "reaction_energy_eV": {"rev-vdW-DF2": -2.13, "r²SCAN+rVV10": -2.38, "optB88-vdW": -2.2, "RPBE": -2.07, "range": "0.31 eV, 14% of their mean size (0.25 eV without RPBE)", "signs": "agree"}, "rates": {"about": "By transition-state theory, at kT/h over the highest in free energy of the top and the two sides, with no tunnelling, diffusion or count of equivalent paths. Where two fragments meet, a constant is per site, and is to be multiplied by both coverages. The adsorbate's atoms vibrate harmonically on a rigid slab, with imaginary modes and those under 50 cm⁻¹ raised to that, which understates the entropy of what is loosely bound.", "°C": [200, 300, 400], "forward": {"rev-vdW-DF2_zero_point_change_to_the_top_eV": -0.04, "rev-vdW-DF2_prefactor_over_the_top_at_300_°C_per_s": "2.7e+12", "log10_rate_constant_per_s": {"rev-vdW-DF2": [7.9, 8.7, 9.3], "r²SCAN+rVV10": [7.7, 8.6, 9.2], "optB88-vdW": [8.2, 9.0, 9.5], "RPBE": [6.6, 7.7, 8.4], "range": [1.6, 1.3, 1.1], "range_without_RPBE": [0.5, 0.4, 0.3]}}, "backward": {"rev-vdW-DF2_zero_point_change_to_the_top_eV": 0.0, "rev-vdW-DF2_prefactor_over_the_top_at_300_°C_per_s": "4.9e+12", "log10_rate_constant_per_s": {"rev-vdW-DF2": [-15.0, -10.2, -6.7], "r²SCAN+rVV10": [-17.8, -12.5, -8.7], "optB88-vdW": [-15.4, -10.5, -7.0], "RPBE": [-15.7, -10.7, -7.2], "range": [2.8, 2.3, 2.0], "range_without_RPBE": [2.8, 2.3, 2.0]}}, "from_the_gas": {"about": "Of an ideal gas that is trapped at every collision, and then either leaves or takes this step, on 15 sites a nm².", "collisions_per_site_and_s_at_10_Pa": [6800.0, 6200.0, 5700.0], "log10_chance_per_collision": {"rev-vdW-DF2": [0.0, 0.0, 0.0], "r²SCAN+rVV10": [0.0, 0.0, 0.0], "optB88-vdW": [0.0, 0.0, 0.0], "RPBE": [-1.1, -1.3, -1.4], "range": [1.1, 1.3, 1.4], "range_without_RPBE": [0.0, 0.0, 0.0]}}}, "in_rev-vdW-DF2": {"apart": {"CH3I*": "I to 2 Ta", "CH3*": "C to 1 Ta", "I*": "I to 2 Ta"}, "along_the_path": {"before": {"eV_against_the_top_on_the_structures_mesh": -0.12, "parting_C1–I5_Å": 2.21, "bonded": "I to 1 Ta"}, "top": {"eV_against_the_top_on_the_structures_mesh": 0.0, "parting_C1–I5_Å": 2.48, "bonded": "I to 2 Ta"}, "after": {"eV_against_the_top_on_the_structures_mesh": -2.61, "parting_C1–I5_Å": 4.18, "bonded": "C to 1 Ta; I to 2 Ta"}}, "at_the_top": {"bonds_to_the_slab_Å": {"I5–Ta(s)": [2.78, 3.34]}, "own_bonds_Å": {"C1–H2": 1.09, "C1–H3": 1.09, "C1–H4": 1.09, "C1–I5": 2.48}, "bader_charge_e": -0.31, "bader_charges_e": {"C1": -0.23, "H2": 0.03, "H3": 0.05, "H4": 0.04, "I5": -0.21}, "work_function_eV": {"clean": 4.28, "with_it": 4.1}, "d_band_centre_of_the_bonded_atoms_when_clean_eV": 0.88, "largest_move_of_a_slab_atom_Å": 0.1, "wavenumbers_cm-1": "120i 50 56 108 127 174 189 573 671 933 1370 1390 2944 3097 3105", "structure_Å": "C1 0.00 0.00 2.20; H2 -0.89 -0.39 1.70; H3 0.97 -0.17 1.73; H4 -0.01 -0.13 3.29; I5 -0.18 2.45 1.86; Ta(s) -1.52 1.06 -0.87; Ta(s) 0.73 3.64 -0.49"}}, "notes": ["No barrier was sought between the gas and its adsorbed state."], "run_times": ["a search for a fragment's poses with the learned potential PET-MAD (101 atoms): 221 s on 16 vCPUs (AMD EPYC).", "a search for a step's saddles with the learned potential PET-MAD (101 atoms): 1,070 s on 16 vCPUs (Intel Xeon).", "rev-vdW-DF2 search for a saddle and its ends in our DFT code, with the learned potential PET-MAD choosing the steps, 2 runs (101 atoms): 1,635 to 1,846 s each on 16 vCPUs (AMD EPYC).", "rev-vdW-DF2 relaxation of a slab in our DFT code (96 atoms): 72 s on 16 vCPUs (AMD EPYC).", "rev-vdW-DF2 single point on a slab in our DFT code, with a search for lower electronic states, 3 runs (96 to 101 atoms): 88 to 862 s each on 16 vCPUs (AMD EPYC, Intel Xeon).", "r²SCAN+rVV10 single point on a slab in our DFT code, with a search for lower electronic states, 2 runs (96 to 101 atoms): 280 to 632 s each on 16 vCPUs (AMD EPYC, Intel Xeon).", "optB88-vdW single point on a slab in our DFT code, with a search for lower electronic states, 2 runs (96 to 101 atoms): 117 to 127 s each on 16 vCPUs (AMD EPYC, Intel Xeon).", "RPBE single point on a slab in our DFT code, with a search for lower electronic states, 2 runs (96 to 101 atoms): 103 to 106 s each on 16 vCPUs (AMD EPYC, Intel Xeon).", "searches for saddles and their ends with a learned potential, and not DFT (101 atoms): 28 s on one shared H100.", "rev-vdW-DF2 force constants of an adsorbate by finite differences in our DFT code (101 atoms): 1,105 s on 16 vCPUs (Intel Xeon)."]}